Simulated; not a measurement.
{"formula": "In10IrS10", "space_group": "Pbam", "property": "relaxed structure and formation energy", "method": {"name": "r²SCAN+rVV10", "program": "dft", "known_error": "On compounds with a large volume per atom in our tests, it missed measured formation enthalpies by 0.06 eV per atom and volumes by 1.7% on average."}, "notes": ["The values with spin–orbit coupling rest on a further run, with no atom moved and the spins started along c. All the others leave it out.", "The hull is built from a list of measured and predicted phases of these elements, in the same method. Most of those were relaxed by a learned potential and then loosely by DFT, which in a few left the potential's cell as it was.", "In our tests the cohesive energies of 22 transition metals missed by 0.4 eV per atom on average, and a compound carries its elements' errors in proportion.", "The states at the Fermi level are averaged over about 0.1 eV.", "A label such as In1 counts that element's sites, in the structure's order.", "The formation energy is relative to fcc In, fcc Ir and orthorhombic S₈.", "Our list of phases has no other structure of this formula, so none was compared.", "r²SCAN+rVV10 can give a metal moments that are too large, or that the real one lacks, and can choose the wrong order."], "values": {"formation_energy_eV_per_atom": -0.629, "energy_above_hull_meV_per_atom": 45, "cohesive_energy_eV_per_atom": 3.72, "band_gap_eV": 0.0, "states_at_fermi_level_per_eV_per_atom": 0.05, "unenhanced_sommerfeld_coefficient_mJ_per_K2_per_mol_of_atoms": 0.11, "density_g_per_cm3": 5.38, "volume_Å3_per_atom": 24.43, "magnetic_order": "ferromagnetic", "kind_of_order_is_decided_in_this_method": true, "net_moment_μB_per_formula_unit": 0.96, "formation_energy_with_spin_orbit_eV_per_atom": -0.626, "band_gap_with_spin_orbit_eV": 0.0, "states_at_fermi_level_with_spin_orbit_per_eV_per_atom": 0.05, "dimensions_of_bonding": 3, "is_polar": false, "nearest_neighbours_Å": {"In–S": 2.41, "In–Ir": 2.57}, "neighbours": {"In1": "4 S (2 at 2.56 and 2 at 2.72 Å) [InS₄, with angles of 88, 93, 98 and 178°]", "In2": "1 Ir at 2.57 Å and 3 S (2 at 2.63 and 1 at 2.75 Å) [InS₃, with angles of 82 and 95°]", "In3": "5 S (1 at 2.41, 3 at 2.47 and 1 at 3.29 Å)", "In4": "3 S (1 at 2.58, 1 at 2.62 and 1 at 2.66 Å) and 1 Ir at 2.58 Å [InS₃, with angles of 82, 85 and 89°]", "Ir": "6 In (2 at 2.57 and 4 at 2.58 Å) [octahedron, angles 85 to 95°]", "S1": "3 In (2 at 2.56 and 1 at 2.75 Å)", "S2": "4 In (1 at 2.47, 2 at 2.58 and 1 at 3.29 Å)", "S3": "3 In (1 at 2.41 and 2 at 2.66 Å)", "S4": "4 In at 2.47 to 2.72 Å"}, "shortest_distances_of_other_pairs_Å": {"In–In": 3.37}, "lowest_mixture_of_other_formulas": [{"formula": "InS", "space_group": "Pnnm", "share_of_atoms": 0.476, "formation_energy_eV_per_atom": -0.706, "structure_is_from": "the Materials Project"}, {"formula": "In2S3", "space_group": "I4_1/amd", "share_of_atoms": 0.397, "formation_energy_eV_per_atom": -0.772, "structure_is_from": "the Materials Project"}, {"formula": "Ir3In5", "space_group": "I4/m", "share_of_atoms": 0.127, "formation_energy_eV_per_atom": -0.247, "structure_is_from": "our own calculations"}], "energy_above_that_mixture_meV_per_atom": 45}, "structure": {"cell": {"a": 11.383, "b": 11.875, "c": 7.591}, "sites": [["In", "4e", 0, 0, 0.2219], ["In", "4g", 0.1464, 0.3353, 0], ["In", "4h", 0.1359, 0.2777, 0.5], ["In", "8i", 0.1262, 0.5836, 0.2501], ["Ir", "2c", 0, 0.5, 0], ["S", "4g", 0.1171, 0.8824, 0], ["S", "4h", 0.0808, 0.724, 0.5], ["S", "4h", 0.228, 0.4605, 0.5], ["S", "8i", 0.1622, 0.1682, 0.2267]], "relaxed_in": "r²SCAN+rVV10", "before_relaxation": {"source": "a calculated one from the Open Quantum Materials Database", "space_group": "Pbam", "cell": {"a": 11.528, "b": 12.047, "c": 7.751}, "sites": [["In", "4e", 0, 0, 0.2151], ["In", "4g", 0.1447, 0.3338, 0], ["In", "4h", 0.1357, 0.278, 0.5], ["In", "8i", 0.1259, 0.5817, 0.2513], ["Ir", "2c", 0, 0.5, 0], ["S", "4g", 0.1172, 0.8836, 0], ["S", "4h", 0.0802, 0.7205, 0.5], ["S", "4h", 0.2268, 0.4606, 0.5], ["S", "8i", 0.163, 0.169, 0.2285]]}}, "notes_on_the_results": {"notes": ["DFT reaches this structure both by itself and after a learned potential has taken the relaxation's first steps. No distortion of lower symmetry was looked for, except any that an order of spins or orbitals brings, so the crystal may be unstable against one.", "It has no gap, as the valence and conduction bands overlap, by at least 0.41 eV.", "With spin–orbit coupling it has no gap, as the valence and conduction bands, of both spins together, overlap by at least 0.36 eV. Without it there is none, as they overlap by at least 0.41 eV. The two overlaps come from different k-points, so a change in them needn't all be the coupling's."]}, "run_times": {"relaxation_and_ground_state": ["The learned potential PET-MAD, first guess at the structure, which DFT may not use (42 atoms): 20 s on 4 vCPUs (AMD EPYC).", "r²SCAN+rVV10 single point, 14 runs: from 18 s (42 atoms, 45 k-points, light settings) to 2.5 min (42 atoms, 45 k-points, spin-polarised, light settings) on 16 vCPUs, summing to 18 min.", "r²SCAN+rVV10 relaxation, 3 runs (42 atoms): from 1.9 min (54 k-points, 4 steps) to 16 min (54 k-points, spin-polarised, 11 steps) on 16 vCPUs, summing to 27 min.", "r²SCAN+rVV10 single point with band energies, 3 runs (42 atoms, 90 k-points, spin-polarised): from 2.2 min (bands at 10 k-points) to 3.7 min (bands at 48 k-points) on 16 vCPUs (AMD EPYC), summing to 8.1 min.", "r²SCAN+rVV10 single point with density of states (42 atoms, 24 k-points, 192-point k-mesh for the density of states, spin-polarised): 2.4 min on 16 vCPUs (AMD EPYC).", "r²SCAN+rVV10+SOC single point with density of states (42 atoms, 24 k-points, 192-point k-mesh for the density of states): 29 min on 16 vCPUs (AMD EPYC).", "r²SCAN+rVV10+SOC single point with band energies (42 atoms, 24 k-points, bands at 15 k-points): 16 min on 16 vCPUs (AMD EPYC).", "Together these used 27 vCPU-hours."]}}